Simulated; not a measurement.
{"formula": "CsPaOBr4", "space_group": "C2/m", "property": "band gap", "method": {"name": "HSE06, without phonons or spin–orbit coupling, but for the values that name the coupling", "program": "dft", "known_error": "In our three tests on gaps that end in an empty f level, HSE06 without spin–orbit coupling lay 0 to 1.1 eV above the measured optical gap."}, "notes": ["The change that spin–orbit coupling makes to the gap is from HSE06 made self-consistent with it.", "Coordinates of k are in the reciprocal axes of the conventional cell.", "The remaining notes are on the crystal's structure and ground state.", "Few compounds of Pa have been made, so a missing competing phase is likelier than usual."], "caution": "The crystal's structure or ground state is in some doubt; see the notes after the results.", "structure": {"cell": {"a": 13.282, "b": 4.17, "c": 8.688, "beta": 110.07}, "sites": [["Cs", "2a", 0, 0, 0], ["Pa", "2d", 0, 0.5, 0.5], ["O", "2c", 0, 0, 0.5], ["Br", "4i", 0.3432, 0, 0.1914], ["Br", "4i", 0.3527, 0, 0.658]], "relaxed_in": "r²SCAN+rVV10", "starting_structure": "a guess, made by putting other elements into another crystal's structure, and relaxing or resizing it with learned potentials"}, "values": {"band_gap_eV": 3.7, "gap_type": "indirect", "valence_top_at": "Γ", "conduction_bottom_at": "zone-boundary point k = (0.5, 0.5, 0)", "least_direct_gap_eV": 3.84, "least_direct_gap_at": "zone-boundary point k = (1, 0, −0.5)", "band_gap_with_spin_orbit_eV": 3.4, "least_direct_gap_with_spin_orbit_eV": 3.62}, "ground_state": {"method": "r²SCAN+rVV10", "program": "dft", "energy_above_hull_meV_per_atom": 2, "band_gap_eV": 2.43, "band_gap_with_spin_orbit_eV": 2.2, "magnetic_order": "none"}, "notes_on_the_results": {"notes": ["The remaining notes are on the crystal's structure and ground state.", "The crystal's strongest bonds, judged by their lengths, formed layers before its relaxation, and now form a three-dimensional network."]}, "run_times": {"this_property": ["HSE06 single point with band energies, 2 runs (7 atoms): 24 s (20 k-points, bands at 1 k-point) and 89 s (48 k-points, bands at 5 k-points) on 16 vCPUs (AMD EPYC).", "HSE06+SOC single point with band energies (7 atoms, 20 k-points, bands at 1 k-point): 2.2 min on 16 vCPUs (AMD EPYC).", "Together these used 65 vCPU-minutes."]}}